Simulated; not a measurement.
{"formula": "CeNpPO", "space_group": "Cmc2_1", "property": "magnetic ground state among collinear orders", "method": {"name": "r²SCAN+rVV10", "program": "dft", "known_error": "On compounds of Ce, Yb and the actinides in our tests, it told rightly whether a magnet has a net moment or is an antiferromagnet in 29 of 41, and gave moments to 30 of 43 that have no magnetic order."}, "notes": ["The moments are spins alone, and a site's is that within a sphere whose radius is about 0.4 of its atom's shortest bond.", "The values with spin–orbit coupling rest on a further run, with no atom moved and the spins started along c. All the others leave it out. A small change in Ce's spin doesn't show that the coupling matters little.", "The polarisation is averaged over about 0.1 eV.", "The crystal's relaxation began in space group Pmc2_1 with 8 atoms in the primitive cell, and didn't keep that symmetry.", "r²SCAN leaves the 4f electron of trivalent Ce at the Fermi level, which can make an insulator a metal. A partly filled 4f shell has several states in r²SCAN, and a calculation can end in one that is up to 0.1 eV per atom above the lowest.", "A partly filled 5f shell has several states in r²SCAN, and a calculation can end in one that is up to 0.1 eV per atom above the lowest, with another gap and another ranking of the magnetic orders. In our tests, r²SCAN's volumes for metals with moments on uranium, plutonium or americium ran from 6% too small to 15% too large. An order of the 5f electrons can distort a crystal far more here than it really does: in our tests it strained a cubic one by 3.5%.", "The moments on neptunium are the spins alone, without the orbital moment, which opposes the spin and is usually as large or larger. The real moments on neptunium, and their order, may be quite different, and in many such metals they vanish.", "r²SCAN+rVV10 can give a metal moments that are too large, or that the real one lacks, and can choose the wrong order.", "The moment on Ce is the spin alone, without the orbital moment, which opposes the spin and is usually larger."], "caution": "Some of these results are doubtful; see the notes after them.", "values": {"magnetic_order": "ferromagnetic", "kind_of_order_is_decided_in_this_method": false, "net_moment_μB_per_formula_unit": 5.73, "magnetisation_T": 0.73, "site_moments_μB": {"Ce": 0.97, "Np": 3.25}, "spin_polarisation_at_fermi_level_percent": 53, "with_spin_orbit": {"sizes_of_spin_moments_μB": {"Ce": 0.94, "Np": 3.07}, "net_spin_moment_μB_per_formula_unit": 5.45}, "without_it_on_the_same_k_points": {"sizes_of_spin_moments_μB": {"Ce": 0.97, "Np": 3.25}, "net_spin_moment_μB_per_formula_unit": 5.74}}, "structure": {"cell": {"a": 4, "b": 15.294, "c": 5.971}, "sites": [["Ce", "4a", 0, 0.173, 0], ["Np", "4a", 0, 0.4414, 0.0556], ["P", "4a", 0, 0.1844, 0.4997], ["O", "4a", 0, 0.4161, 0.428]], "relaxed_in": "r²SCAN+rVV10", "starting_structure": "a calculated one from the Open Quantum Materials Database"}, "ground_state": {"method": "r²SCAN+rVV10", "program": "dft", "energy_above_hull_meV_per_atom": 162}, "notes_on_the_results": {"notes": ["By their coarse meshes of k-points, the list's energies can be several meV off.", "The runs in the list of orders had another structure, spin state or filling of the orbitals than the ground state, so their energies don't measure the coupling of its spins.", "The magnetic order is undecided, since the lowest states are too close to rank with confidence. One of them has opposed spins and no net moment, and the values are for another.", "This is the lowest state found from 32 collinear starts. The list's distances and energies, per Ce or Np atom, are from rougher runs with fewer k-points, on one structure from earlier in the search, far from the final one. With the two compared states relaxed and with the full k-points, the best other state lies 0.5 meV per Ce or Np atom higher. The list leaves out further states, from +29 up.", "Parallel spins gain 374 meV per Ce or Np atom by a distortion that changes the crystal's symmetry, to which an opposed order led, and the comparison allows for that. Much of that gain may come from another filling of the f orbitals, and not from the atoms' moves.", "It isn't a half-metal: the minority spin has a gap of 1.37 eV, but the Fermi level lies 0.28 eV above it. DFT can miss strong correlation in the 5f bands of neptunium, so the real states at the Fermi level may be quite different."]}}